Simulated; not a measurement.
{"formula": "LaPt2ZnGa", "space_group": "I-4m2", "property": "orbital make-up of the electronic states", "method": {"name": "r²SCAN, with Löwdin's projections of the states", "program": "our DFT code", "known_error": "In our tests on 61 crystals, our DFT code and VASP agreed within 0.05 eV on a centre and 1 point on a share nine times in ten, but another choice of orbitals often changes a share by 10 to 60% of itself, and typically moves a centre by 0.1 eV, or by 0.3 for an early metal's d and 0.7 for a metal's p."}, "notes": ["Our DFT code projects the states on free atoms' orbitals, made orthogonal by Löwdin's method, and our own script averages over energy, so counts and shares are approximate.", "A shell's centre is the mean energy of the middle 80% of its filled states, over all its element's atoms, and its marks are the means around their 10% and 90% points. Its count includes its share of the bonds, so a formally empty shell has one too.", "In our tests against measurement (in arXiv:1505.05245 and arXiv:2007.11150), r²SCAN put the d states of Zn and Cd 1.6 to 3.2 eV too high.", "Energies are from the Fermi level, and states are counted down to −12 eV, or −17 for La 5d, Zn 3d, Ga 4s and Ga 4p. A shell may have gaps between its marks, so its centre is a mean and needn't be a level. Weight in a distant band can pull a mark far out, and the centre too.", "Densities of states are of both spins, and are converged to about 5%, except beside narrow peaks and in dips. Those at the Fermi level are averaged over about 0.1 eV, so beside a steep edge they take in its tail.", "The rest of the states lies in shells that aren't named, such as most elements' outer s, or in no orbital, as between the atoms. Most metals' empty p shells aren't projected on, so their neighbours' counts and shares take in part of that weight.", "The d shell of La is wide enough to take in part of the neighbours' states, so its weight in the filled states and at the Fermi level can be too high.", "The f shell of La is empty in the free atom, so its count is mixed in from other states, and its weight in the filled states and at the Fermi level depends much on the projection.", "These states are calculated without spin–orbit coupling, which would split Pt 5d."], "values": {"filled_shells": {"La 5d": {"electrons_per_atom": 2.0, "centre_eV": -2.97, "lower_mark_eV": -6.3, "upper_mark_eV": -0.4}, "La 4f": {"electrons_per_atom": 0.2, "centre_eV": -2.26, "lower_mark_eV": -4.7, "upper_mark_eV": -0.2}, "Pt 5d": {"electrons_per_atom": 9.1, "centre_eV": -3.54, "lower_mark_eV": -5.1, "upper_mark_eV": -2.1}, "Zn 3d": {"electrons_per_atom": 10.0, "centre_eV": -7.44, "lower_mark_eV": -7.6, "upper_mark_eV": -6.7}, "Ga 4s": {"electrons_per_atom": 1.3, "centre_eV": -6.87, "lower_mark_eV": -9.0, "upper_mark_eV": -1.5}, "Ga 4p": {"electrons_per_atom": 2.3, "centre_eV": -3.63, "lower_mark_eV": -6.8, "upper_mark_eV": -0.4}}, "states_at_the_fermi_level_per_eV_per_atom": 0.53, "mean_states_per_eV_per_atom_in_ranges_from_the_fermi_level": {"−1.5 to 0 eV": 0.42, "−0.3 to 0 eV": 0.48, "0 to 0.3 eV": 0.56, "0 to 1.5 eV": 0.56}, "shares_at_the_fermi_level_percent": {"La 5d": 26, "Ga 4p": 23, "Pt 5d": 18, "La 4f": 4, "Ga 4s": 3, "the rest": 24}, "states_at_the_fermi_level_per_eV_per_atom_of_its_element": {"La 5d": 0.68, "La 4f": 0.12, "Pt 5d": 0.24, "Zn 3d": 0.009, "Ga 4s": 0.089, "Ga 4p": 0.61}}, "structure": {"cell": {"a": 4.146, "c": 11.437}, "sites": [["La", "2a", 0, 0, 0], ["Pt", "4e", 0, 0, 0.3811], ["Zn", "2c", 0, 0.5, 0.25], ["Ga", "2d", 0, 0.5, 0.75]], "relaxed_in": "r²SCAN", "starting_structure": "a calculated one from the Alexandria database"}, "ground_state": {"method": "r²SCAN", "program": "our DFT code", "energy_above_hull_meV_per_atom": 21, "magnetic_order": "none"}, "notes_on_the_results": {"notes": ["Within 1.5 eV of the Fermi level the density of states, per eV and atom and averaged over about 0.1 eV, is highest (0.65) at +0.45 eV. Within 1.5 eV of the Fermi level it is lowest (0.31) at the lower end of that range."]}, "run_times": {"this_property": ["Our DFT code, r²SCAN single point with density of states (5 atoms, 9×9×9 k-mesh, 17×17×17 k-mesh for the density of states): 98 s on 4 vCPUs (AMD EPYC)."]}}